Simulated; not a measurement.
{"formula": "LaRhGeF", "space_group": "P4/nmm", "property": "optical response and colour of a metal", "method": {"name": "r²SCAN", "program": "dft", "known_error": "In our tests on 21 metals, its reflectance near 633 nm missed the measured one by 4 percentage points in the median, but by 19 to 28 in copper, TiN and AuAl₂, and in an earlier test by 38 in VN."}, "notes": ["The spectrum is that of independent particles, without local fields or spin–orbit coupling. The free electrons' damping isn't calculated, but taken as 0.1 eV. The transitions between bands are smeared by 0.1 eV, and their lifetimes, which would smooth peaks and dips, are left out.", "A reflectance is a flat surface's at normal incidence, and the colour is that of its mirror reflection in daylight. They and ε are means over polarisations. The film is free-standing and has that mean ε, and the sunlight is AM1.5G. The sphere is far smaller than the wavelength, and a value for a range is a mean over photon energy.", "r²SCAN misplaces the f levels of La, so the transitions from or to them are unreliable.", "The lowest plasmon is taken as the first energy at which ε₁ rises through zero with an ε₂ under 2, or under 5 if that zero is sharp. The strongest peak of energy loss can lie far higher. Over 8 eV ε₁ often grazes zero, so the plasmon can be many eV wide, and another zero could have counted. Its energy hasn't been tested against measurement."], "values": {"unscreened_plasma_energy_of_free_electrons_eV": 2.66, "least_unscreened_plasma_energy_over_polarisations_eV": 0.6, "polarisation_of_plasmon_and_onset": "across c", "lowest_plasmon_eV": 13.12, "interband_onset_eV": 0.53, "reflectance_percent": {"450 nm": 42, "550 nm": 47, "633 nm": 49, "650 nm": 50}, "permittivity_at_633_nm": {"ε1": 2.9, "ε2": 17}, "interband_ε2": {"0.5 eV": 0.41, "0.75 eV": 10, "1 eV": 15, "1.25 eV": 14, "1.5 eV": 13, "2 eV": 16, "3 eV": 7.3, "5 eV": 5.0}, "colour_CIELAB": {"L*": 73, "a*": 0, "b*": 4, "C*": 4}, "sunlight_absorbed_by_an_opaque_piece_percent": 55, "daylight_through_a_10_nm_film_percent": 29, "width_of_hyperbolic_range_eV": 0.22, "absorption_of_a_small_sphere_in_water_um2_per_um3": {"400 to 700 nm": 17, "700 to 1350 nm": 4.8}, "mean_interband_ε2_from_800_to_2500_nm": 11}, "structure": {"origin_choice": 2, "cell": {"a": 4.126, "c": 8.499}, "sites": [["La", "2c", 0.25, 0.25, 0.3165], ["Rh", "2a", 0.75, 0.25, 0], ["Ge", "2c", 0.25, 0.25, 0.8433], ["F", "2b", 0.75, 0.25, 0.5]], "relaxed_in": "r²SCAN", "starting_structure": "a calculated one from the Alexandria database"}, "ground_state": {"method": "r²SCAN", "program": "dft", "energy_above_hull_meV_per_atom": 29, "magnetic_order": "none"}, "notes_on_the_results": {"notes": ["The free electrons' plasma energy is 2.66 eV (3.2 across c and 0.6 along c). The plasmon is given for light polarised across c, where the crystal conducts best. That polarisation's ε₁ first rises through zero at 0.57 eV, but with an ε₂ of 8.0 that is too damped to count as a plasmon. The lowest zero that is sharp, or has little loss, is the plasmon at 13.12 eV. By axis, the lowest plasmons are: none under 8 eV (a zero at 0.57 eV is too damped) across c and 7.01 eV (a zero at 0.11 eV is too damped) along c.", "Up to 8 eV, the mean ε₂ of the transitions between bands has a local peak of 21 at 1.8 eV. For light polarised across c, the ε₂ of the transitions between bands first reaches 1 at 0.53 eV. A clear window, in which it stays under 1 just above the plasmon, is looked for only where the plasmon lies under 5 eV.", "At 633 nm, depending on the polarisation, it reflects 48% across c and 51% along c, a contrast of 4 points by the unrounded values.", "Between 0.5 and 5 eV, a small sphere of it in water absorbs with its most prominent peak at 4.52 eV, where its cross-section for each volume is 56 μm² per μm³ and ε is 0.26 + 4.3i for the polarisation that absorbs most. The sphere's plasmon needs ε₁ near −3.5 and a small ε₂.", "From 0.3 eV, the lowest energy that is looked at, to 0.52 eV the crystal is hyperbolic: ε₁ is negative for one polarisation and positive for another, and in both larger in size than ε₂. The loss matters least at 0.36 eV, where ε is −51 + 21i across c and 12 + 1.3i along c. Its upper end is set by the negative ε₁, and just beyond it ε is −6.9 + 7.8i across c."]}, "run_times": {"this_property": ["r²SCAN single point with independent-particle optics (8 atoms, 432 k-points, 127 bands, k·p interpolation between the k-points): 77 s on 4 vCPUs (AMD EPYC)."]}}